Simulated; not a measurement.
{"property": "hyperfine couplings of a paramagnetic defect, as ESR and ENDOR would see them", "host": "monoclinic ZrO₂", "formula": "ZrO2", "defect": "N on a site of O next to Sr on a site of Zr", "symbol": "N_O–Sr_Zr", "charge": 2, "spin_S": "1/2", "lies_on": "site 2 of O's 2 kinds (3 Zr at a mean 2.09 Å in the crystal)", "method": "Every coupling is calculated by DFT, and not measured, in the plane-wave PAW program VASP 6.6.1 (a patched build), with the tensors as in Szász, Hornos, Marsman and Gali (Phys. Rev. B 88, 075202). Each is under its method's name: the screened hybrid HSE06; DD-PBE0, an unscreened hybrid with a share of 1/ε∞ = 0.206 of exact exchange (with ε∞ from r²SCAN in our DFT code); the meta-GGA r²SCAN; or the GGA PBEsol. With less exact exchange a trapped carrier tends to spread further. The cell has 144 sites, on r²SCAN's lattice from our DFT code, with the Γ point alone, a cutoff of 400 eV and the PAW files N, O, Sr_sv_GW and Zr_sv_GW. The starting structure and the spin came from an earlier search over sites, shapes and spins, in r²SCAN and HSE06 in our DFT code. HSE06 relaxed it at that spin, aiming at forces under 0.05 eV/Å. Each method was then made self-consistent at that one structure and spin, from HSE06's orbitals. The contact term includes VASP's perturbative term for the core's polarisation at N and O, which VASP finds with a GGA's potential in every method. It leaves out the frozen core's polarisation at Sr and Zr. The calculation is scalar-relativistic, with no spin–orbit coupling, and so has no g shift and no orbital term. It has no vibrations either. Nuclear spins, moments and abundances are from EasySpin's table, after Stone (IAEA INDC(NDS)-0658 and 0650).", "lab_check": "For nuclei other than transition-metal guests' own, the method passed its check against 73 measured couplings of 45 centres: HSE06's median error in a coupling's size was 7%, with 65 within 30%. DD-PBE0's was 7%, r²SCAN's 10% and PBEsol's 19%. HSE06's median error in 16 measured quadrupole couplings' sizes was 8%, and 58 of 71 centres had the point group of their source's model. Signs weren't checked, and many of the measured values were read from abstracts or from others' tables. Another 8 measured centres have no finished calculation.", "known_error": "In tests in HSE06 on a few centres, the largest coupling of the atom with the most spin changed by up to 7% in a cell twice as large (5 centres, in SiC, AlN, Si₃N₄ and HfO₂), by up to 3% with a higher cutoff and finer grids (9 centres), and by under 1% when relaxed further (10). In the first two of those tests, weaker couplings changed by up to 11% and 6%. All of those were at the Γ point. For five more centres in smaller cells of InGaZnO₄, In₂O₃ and ZnO, three of them at a mean-value point, the higher cutoff and finer grids changed none by over 4%. In narrower gaps the spin reaches further, and the errors are larger: for Se⁺ in Si, in PBEsol, 512 sites on a mesh changed the nearest Si's coupling by about 20%, and a weaker one by over a factor of two. Each PAW file was tested on a few small radicals or free ions, against all-electron X2C in PySCF in the same functional, with the coupling's operator by our own code. Each isotope below has VASP's error in a for the worst test with s-like spin, and for the worst with pure p or d spin, whose a comes from polarisation alone, where there was such a test. Those errors are percentages of the all-electron HSE06 value, and a positive one lies on the side away from zero. With p or d spin, much of r²SCAN's and PBEsol's difference from HSE06 in a is this error in the core's treatment, so b and the atoms' spins compare the functionals more fairly. The field gradients weren't tested in that way. Quadrupole couplings of B, Zn, Ga, Ge and In may be somewhat off. Searching 61 defects again, with three times the random moves, found a lower state at 7 of their 183 stable charges (4%).", "definitions": "Couplings are for H = S·A·I, with the state's whole spin S, and include the sign of the isotope's magnetic moment. The isotropic part a is the contact term. The axial part b is half of the dipolar principal value of largest size, so an axial tensor has a + 2b along its axis and a − b across it. At g = 2, 28.0 MHz splits a line by 1 mT. Vzz is the electric field gradient's principal value of largest size, and η is |Vxx − Vyy|/|Vzz|. In the methods other than HSE06, b and Vzz are from the principal values whose axes lie nearest to HSE06's. An atom's spin is the net spin, in electrons, of all the space that is nearer to it than to any other atom, so a vacancy's is shared among its neighbours. The parts by angular momentum are those within its PAW sphere, which misses much of a diffuse orbital and can take in some of a neighbour's. Places are in Å from the defect's middle. They and the axes are in the Cartesian frame of the primitive cell below. A small v is a vacancy.", "notes": ["A small a of Zr is rough, and wasn't used in finding the point group. The couplings were calculated with VASP's fine grid doubled. "], "structure_in_HSE06": {"in_words": "One N lies between the sites, with 2 O at 1.34 to 1.36 Å and 2 Zr at 2.41 to 2.63 Å. One Sr lies on a 7-fold site of Zr, with 7 O at 2.28 to 3.05 Å. A 3-fold site of O is empty, 2.13 Å from the N and 1.87 Å from the Sr. Those two atoms are 3.39 Å apart.", "atoms_as_element_x_y_z_spin": ["N 0.41 1.49 0.87 0.64", "Sr -1.01 -1.20 -0.60 0.00", "O 0.20 0.68 1.91 0.17", "O -0.13 2.70 1.19 0.11", "O 2.66 0.12 0.54 0.00", "Zr 1.87 1.42 -1.05 0.00", "O 0.16 -3.02 -1.34 0.00", "O -1.97 0.28 -2.10 0.00", "O 0.84 0.30 -2.50 0.00", "O -0.26 -1.97 1.56 0.00", "Zr 1.50 -1.20 1.78 0.00", "O -2.42 0.31 0.72 0.00", "O -2.76 -2.57 0.54 0.00", "O -2.32 -2.50 -2.29 0.00", "O 0.12 2.49 -1.42 0.01", "O 2.56 2.79 0.42 0.02", "Zr -1.88 1.66 2.15 0.00", "O 2.01 2.77 3.03 0.00", "O 2.43 -2.53 0.45 0.00"]}, "spin_on_all_atoms_by_element": {"HSE06": {"N": 0.65, "O": 0.34, "Sr": 0.0, "Zr": 0.01}, "DD-PBE0": {"N": 0.64, "O": 0.35, "Sr": 0.0, "Zr": 0.01}, "r²SCAN": {"N": 0.63, "O": 0.36, "Sr": 0.0, "Zr": 0.02}, "PBEsol": {"N": 0.57, "O": 0.39, "Sr": 0.0, "Zr": 0.03}}, "isotopes": {"¹⁴N": {"I": "1", "γ/2π_MHz/T": 3.078, "Q_barn": 0.02044, "natural_abundance_percent": 99.632, "tests_on_radicals": {"with s-like spin": {"all_electron_a_in_HSE06_MHz": 127, "VASP's_error_percent": {"HSE06": 2, "r²SCAN": 13, "PBEsol": 5}}, "with pure p spin": {"all_electron_a_in_HSE06_MHz": 26.2, "VASP's_error_percent": {"HSE06": 6, "r²SCAN": 67, "PBEsol": 22}}, "VASP's_error_in_b_in_HSE06_percent": 3}}, "⁸⁷Sr": {"I": "9/2", "γ/2π_MHz/T": -1.851, "Q_barn": 0.305, "natural_abundance_percent": 7.0, "tests_on_radicals": {"with s-like spin": {"all_electron_a_in_HSE06_MHz": -405, "VASP's_error_percent": {"HSE06": -2, "r²SCAN": 24, "PBEsol": -1}}, "VASP's_error_in_b_in_HSE06_percent": 8}}, "¹⁷O": {"I": "5/2", "γ/2π_MHz/T": -5.774, "Q_barn": -0.0256, "natural_abundance_percent": 0.038, "tests_on_radicals": {"with s-like spin": {"all_electron_a_in_HSE06_MHz": -275, "VASP's_error_percent": {"HSE06": 3, "r²SCAN": 15, "PBEsol": 6}}, "with pure p spin": {"all_electron_a_in_HSE06_MHz": -58.8, "VASP's_error_percent": {"HSE06": 5, "r²SCAN": 69, "PBEsol": 19}}, "VASP's_error_in_b_in_HSE06_percent": 2}}, "⁹¹Zr": {"I": "5/2", "γ/2π_MHz/T": -3.975, "Q_barn": -0.176, "natural_abundance_percent": 11.22, "tests_on_radicals": {"with pure d spin": {"all_electron_a_in_HSE06_MHz": 241, "VASP's_error_percent": {"HSE06": 16, "r²SCAN": 58}}, "with s-like spin": {"all_electron_a_in_HSE06_MHz": -255, "VASP's_error_percent": {"HSE06": -12, "r²SCAN": -9, "PBEsol": -10}}, "VASP's_error_in_b_in_HSE06_percent": 0}}}, "about_the_shells": "No symmetry was imposed on the runs. The approximate point group has those of the crystal's operations that keep the nearby atoms within 0.07 Å (0.2 Å in a flexible network, if its bonds match), and the main spins and their couplings within 15%, in HSE06 or on a mesh if one was run. Spins and tensors are averaged over it, since the supercell and its k-point often have less symmetry than the defect. Where they split like nuclei by more than that, the group found is too low. A shell is the nuclei of one element that lie about as far from the defect's middle and whose principal values match within about 5% of the largest, by symmetry or by chance. Its values are their mean, and its place, neighbours and axis are those of one of them. Only the defect's own atoms, those with the most spin and the most strongly coupled are given, and none that lies nearly as close to the defect's image in the next cell. The values are for one frozen structure, whose spin can be gathered on fewer atoms than ESR finds. A real centre that hops or tunnels between like distortions shows their average, and one on another of the host's sites may differ.", "approximate_point_group": "C1", "shells": [{"nucleus": "¹⁴N", "count": 1, "role": "the defect's own and the one with the most spin in HSE06", "place_Å": "0.41 1.49 0.87", "neighbours": "2 O at 1.34 to 1.36 Å and 2 Zr at 2.41 to 2.63 Å", "spin_on_each_atom": {"HSE06": 0.645, "DD-PBE0": 0.635, "r²SCAN": 0.626, "PBEsol": 0.573}, "spin_in_its_sphere_in_HSE06": {"s": 0.022, "p": 0.47}, "isotropic_a_MHz": {"HSE06": 41.1, "DD-PBE0": 37.7, "r²SCAN": 56.2, "PBEsol": 23.1}, "core's_part_of_a_in_HSE06_MHz": -39.6, "axial_b_MHz": {"HSE06": 40.1, "DD-PBE0": 39.5, "r²SCAN": 39.9, "PBEsol": 34.8}, "principal_values_in_HSE06_MHz": [121, 1.8, 0.25], "axis_of_b_in_HSE06": "0.88 0.29 0.38", "quadrupole_coupling_eQVzz/h_MHz": {"HSE06": 4.95, "DD-PBE0": 4.95, "r²SCAN": 4.98, "PBEsol": 4.84}, "η_in_HSE06": 0.4}, {"nucleus": "⁸⁷Sr", "count": 1, "role": "the defect's own", "place_Å": "-1.01 -1.20 -0.60", "from_the_nearest_atom_with_the_most_spin_Å": 3.39, "neighbours": "7 O at 2.28 to 3.05 Å", "spin_on_each_atom": {"HSE06": 0.001, "DD-PBE0": 0.001, "r²SCAN": 0.001, "PBEsol": 0.002}, "isotropic_a_MHz": {"HSE06": -0.34, "DD-PBE0": -0.37, "r²SCAN": -0.54, "PBEsol": -0.66}, "axial_b_MHz": {"HSE06": -0.16, "DD-PBE0": -0.16, "r²SCAN": -0.17, "PBEsol": -0.18}, "principal_values_in_HSE06_MHz": [-0.65, -0.19, -0.18], "axis_of_b_in_HSE06": "0.40 0.83 0.39", "quadrupole_coupling_eQVzz/h_MHz": {"HSE06": 131, "DD-PBE0": 131, "r²SCAN": 134, "PBEsol": 125}, "η_in_HSE06": 0.55}, {"nucleus": "¹⁷O", "count": 1, "place_Å": "0.20 0.68 1.91", "from_the_nearest_atom_with_the_most_spin_Å": 1.34, "neighbours": "1 N at 1.34 Å and 3 Zr at 2.29 to 2.61 Å", "spin_on_each_atom": {"HSE06": 0.175, "DD-PBE0": 0.177, "r²SCAN": 0.177, "PBEsol": 0.186}, "spin_in_its_sphere_in_HSE06": {"s": 0.003, "p": 0.137}, "isotropic_a_MHz": {"HSE06": -22.7, "DD-PBE0": -20.7, "r²SCAN": -31.9, "PBEsol": -11.5}, "core's_part_of_a_in_HSE06_MHz": 25.6, "axial_b_MHz": {"HSE06": -33.2, "DD-PBE0": -33.2, "r²SCAN": -32.8, "PBEsol": -32.7}, "principal_values_in_HSE06_MHz": [-89.1, 11.8, 9.22], "axis_of_b_in_HSE06": "0.84 0.31 0.45", "quadrupole_coupling_eQVzz/h_MHz": {"HSE06": -11.4, "DD-PBE0": -11.3, "r²SCAN": -11.3, "PBEsol": -10.5}, "η_in_HSE06": 0.23}, {"nucleus": "¹⁷O", "count": 1, "place_Å": "-0.13 2.70 1.19", "from_the_nearest_atom_with_the_most_spin_Å": 1.36, "neighbours": "1 N at 1.36 Å and 3 Zr at 2.26 to 2.42 Å", "spin_on_each_atom": {"HSE06": 0.114, "DD-PBE0": 0.116, "r²SCAN": 0.117, "PBEsol": 0.124}, "spin_in_its_sphere_in_HSE06": {"s": 0.002, "p": 0.084}, "isotropic_a_MHz": {"HSE06": -13.6, "DD-PBE0": -12.4, "r²SCAN": -21.1, "PBEsol": -5.95}, "core's_part_of_a_in_HSE06_MHz": 15.9, "axial_b_MHz": {"HSE06": -22.2, "DD-PBE0": -22.2, "r²SCAN": -22.2, "PBEsol": -21.9}, "principal_values_in_HSE06_MHz": [-58.0, 9.71, 7.3], "axis_of_b_in_HSE06": "0.86 0.32 0.40", "quadrupole_coupling_eQVzz/h_MHz": {"HSE06": -12.3, "DD-PBE0": -12.2, "r²SCAN": -12.2, "PBEsol": -11.4}, "η_in_HSE06": 0.39}, {"nucleus": "⁹¹Zr", "count": 1, "place_Å": "1.47 4.36 1.67", "from_the_nearest_atom_with_the_most_spin_Å": 3.15, "neighbours": "7 O at 2.01 to 2.35 Å", "spin_on_each_atom": {"HSE06": 0.009, "DD-PBE0": 0.01, "r²SCAN": 0.011, "PBEsol": 0.014}, "spin_in_its_sphere_in_HSE06": {"s": 0.002, "p": 0.001, "d": 0.005}, "isotropic_a_MHz": {"HSE06": -13.9, "DD-PBE0": -14.1, "r²SCAN": -14.0, "PBEsol": -16.1}, "axial_b_MHz": {"HSE06": -2.21, "DD-PBE0": -2.28, "r²SCAN": -2.3, "PBEsol": -2.72}, "principal_values_in_HSE06_MHz": [-18.3, -11.8, -11.5], "axis_of_b_in_HSE06": "0.70 0.68 0.20", "quadrupole_coupling_eQVzz/h_MHz": {"HSE06": -38.5, "DD-PBE0": -38.5, "r²SCAN": -37.9, "PBEsol": -37.8}, "η_in_HSE06": 0.49}, {"nucleus": "¹⁷O", "count": 1, "place_Å": "2.56 2.79 0.42", "from_the_nearest_atom_with_the_most_spin_Å": 2.55, "neighbours": "4 Zr at 2.13 to 2.28 Å", "spin_on_each_atom": {"HSE06": 0.018, "DD-PBE0": 0.019, "r²SCAN": 0.02, "PBEsol": 0.023}, "spin_in_its_sphere_in_HSE06": {"s": 0.001, "p": 0.014}, "isotropic_a_MHz": {"HSE06": -9.31, "DD-PBE0": -9.21, "r²SCAN": -10.4, "PBEsol": -9.04}, "core's_part_of_a_in_HSE06_MHz": 2.33, "axial_b_MHz": {"HSE06": -3.26, "DD-PBE0": -3.3, "r²SCAN": -3.59, "PBEsol": -3.65}, "principal_values_in_HSE06_MHz": [-15.8, -6.08, -6.02], "axis_of_b_in_HSE06": "0.81 0.50 -0.30", "quadrupole_coupling_eQVzz/h_MHz": {"HSE06": -1.05, "DD-PBE0": -1.06, "r²SCAN": -1.08, "PBEsol": -1.06}, "η_in_HSE06": 0.46}, {"nucleus": "⁹¹Zr", "count": 1, "place_Å": "-1.88 1.66 2.15", "from_the_nearest_atom_with_the_most_spin_Å": 2.63, "neighbours": "7 O at 2.01 to 2.32 Å and 1 N at 2.63 Å", "spin_on_each_atom": {"HSE06": -0.001, "DD-PBE0": 0.0, "r²SCAN": 0.0, "PBEsol": 0.003}, "spin_in_its_sphere_in_HSE06": {"s": 0.001, "d": -0.002}, "isotropic_a_MHz": {"HSE06": -9.78, "DD-PBE0": -10.2, "r²SCAN": -9.45, "PBEsol": -13.0}, "axial_b_MHz": {"HSE06": -1.04, "DD-PBE0": -1.07, "r²SCAN": -1.01, "PBEsol": -1.21}, "principal_values_in_HSE06_MHz": [-11.9, -9.36, -8.12], "axis_of_b_in_HSE06": "0.99 0.07 0.09", "quadrupole_coupling_eQVzz/h_MHz": {"HSE06": 54.4, "DD-PBE0": 54.3, "r²SCAN": 52.8, "PBEsol": 53.0}, "η_in_HSE06": 0.42}, {"nucleus": "⁹¹Zr", "count": 1, "place_Å": "1.87 1.42 -1.05", "from_the_nearest_atom_with_the_most_spin_Å": 2.41, "neighbours": "6 O at 2.07 to 2.20 Å and 1 N at 2.41 Å", "spin_on_each_atom": {"HSE06": -0.004, "DD-PBE0": -0.004, "r²SCAN": -0.004, "PBEsol": -0.001}, "spin_in_its_sphere_in_HSE06": {"s": -0.001, "p": -0.001, "d": -0.003}, "isotropic_a_MHz": {"HSE06": 7.1, "DD-PBE0": 6.91, "r²SCAN": 7.79, "PBEsol": 6.05}, "axial_b_MHz": {"HSE06": 0.7, "DD-PBE0": 0.67, "r²SCAN": 0.78, "PBEsol": 0.52}, "principal_values_in_HSE06_MHz": [8.5, 6.61, 6.19], "axis_of_b_in_HSE06": "0.77 0.30 -0.57", "quadrupole_coupling_eQVzz/h_MHz": {"HSE06": -46.7, "DD-PBE0": -46.5, "r²SCAN": -46.0, "PBEsol": -44.5}, "η_in_HSE06": 0.27}], "agreement_between_methods": {"about": "Each is against HSE06. The overlap is 1 − Σ|s − s′|/Σ(|s| + |s′|) over all atoms, and is 1 where their spins are the same. The counts and the mean are over the shells above that have a principal value of 5 MHz or more in HSE06, and the mean is of the changes' sizes, in the principal value whose axis lies nearest to that of HSE06's largest. DD-PBE0 has nearly HSE06's share of exact exchange in this host, so their agreement is little test.", "DD-PBE0": {"overlap_of_the_atoms'_spins": 0.99, "shells_with_the_same_sign_of_a": "7 of 7", "same_strongest_shell": true, "mean_change_in_the_largest_principal_value_percent": 3}, "r²SCAN": {"overlap_of_the_atoms'_spins": 0.98, "shells_with_the_same_sign_of_a": "7 of 7", "same_strongest_shell": true, "mean_change_in_the_largest_principal_value_percent": 9}, "PBEsol": {"overlap_of_the_atoms'_spins": 0.93, "shells_with_the_same_sign_of_a": "7 of 7", "same_strongest_shell": true, "mean_change_in_the_largest_principal_value_percent": 17}}, "host_crystal": {"space_group": "P2_1/c", "primitive_cell_Å": ["5.1534 0.0000 -0.0098", "0.0000 5.2249 0.0000", "-0.8617 0.0000 5.2606"], "supercell_matrix": [[-1, -2, -1], [1, -2, 1], [-2, 1, 1]], "nearest_image_Å": 12.5}, "run_times": ["a rough start in PBEsol or PBEsol+U, an HSE06 relaxation, and the couplings in HSE06 and then in the three other methods, in VASP (144 atoms): 11,017 s on 16 vCPUs (Intel Xeon)."]}